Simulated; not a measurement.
{"formula": "FeB4", "space_group": "Pnnm", "property": "Raman spectrum", "method": {"name": "harmonic modes at Γ, from force constants by displacements in r²SCAN", "program": "The DFT code, with our own scripts for the modes and their symmetries", "known_error": "In our tests on 8 metals, half of 23 measured Raman lines were met within 2.1%, but three were 13 to 15% off."}, "notes": ["Only a few kinds of bond are examined in naming a mode's motion, so it may also stretch others.", "The lines' areas aren't calculated.", "Scattering by magnons is left out.", "The k-points can move a metal's low modes far: in our tests a denser mesh raised one by half in one metal, and made a large imaginary one real in another.", "The remaining notes are on the crystal's structure and ground state.", "The measured crystal that matches it was made under high pressure, and may be only metastable at normal pressure.", "r²SCAN puts the magnetic metals Cr, Fe and Co too low in energy beside many of their compounds, so one that has been made can seem unstable, most of all where that element is among its competing phases."], "caution": "Some of these results are doubtful; see the notes after them.", "values": {"lines_allowed_by_symmetry": 12, "strongest_line_cm-1": null, "strongest_line_percent_of_area": null, "strongest_line_efficiency_1e-9_per_cm_per_sr": null, "total_efficiency_1e-9_per_cm_per_sr": null, "lines": [{"frequency_cm-1": 361, "symmetry": "Ag", "kinetic_energy_and_motion": "B 100%"}, {"frequency_cm-1": 426, "symmetry": "B3g", "kinetic_energy_and_motion": "B 100%"}, {"frequency_cm-1": 433, "symmetry": "B2g", "kinetic_energy_and_motion": "B 100%"}, {"frequency_cm-1": 520, "symmetry": "Ag", "kinetic_energy_and_motion": "B 100%"}, {"frequency_cm-1": 550, "symmetry": "B1g", "kinetic_energy_and_motion": "B 100%; stretches B–B"}, {"frequency_cm-1": 654, "symmetry": "Ag", "kinetic_energy_and_motion": "B 100%; stretches B–B"}, {"frequency_cm-1": 688, "symmetry": "B1g", "kinetic_energy_and_motion": "B 100%; stretches B–B"}, {"frequency_cm-1": 698, "symmetry": "B3g", "kinetic_energy_and_motion": "B 100%; stretches B–B"}, {"frequency_cm-1": 716, "symmetry": "B2g", "kinetic_energy_and_motion": "B 100%; stretches B–B"}, {"frequency_cm-1": 720, "symmetry": "B1g", "kinetic_energy_and_motion": "B 100%"}, {"frequency_cm-1": 943, "symmetry": "B1g", "kinetic_energy_and_motion": "B 100%; stretches B–B"}, {"frequency_cm-1": 949, "symmetry": "Ag", "kinetic_energy_and_motion": "B 100%; stretches B–B"}], "optical_modes_by_where_symmetry_allows_them": {"Raman": "4Ag + 4B1g + 2B2g + 2B3g", "infrared": "2B1u + 5B2u + 5B3u", "neither Raman nor infrared": "3Au"}}, "structure": {"cell": {"a": 4.516, "b": 5.251, "c": 2.997}, "sites": [["Fe", "2a", 0, 0, 0], ["B", "4g", 0.1618, 0.3731, 0], ["B", "4g", 0.2478, 0.6874, 0]], "relaxed_in": "r²SCAN", "starting_structure": "a measured one from the Crystallography Open Database"}, "ground_state": {"method": "r²SCAN", "program": "dft", "energy_above_hull_meV_per_atom": 14, "magnetic_order": "ferromagnetic", "kind_of_order_is_decided_in_this_method": false}, "notes_on_the_results": {"notes": ["In r²SCAN the crystal has no gap, so any laser would be in resonance.", "A separate calculation of its harmonic spectrum, by frozen waves, found no imaginary mode at its own wavevectors.", "The remaining notes are on the crystal's structure and ground state.", "The magnetic order is undecided, since the lowest states are too close to rank with confidence. DFT often gives a metal weak moments that the real one lacks, so this one's may not be real."]}, "run_times": {"this_property": ["r²SCAN finite-difference Γ-point phonons with their ground state (10 atoms, 1,232 k-points, spin-polarised): 7.3 min on 16 vCPUs (AMD EPYC)."]}}